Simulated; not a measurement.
{"formula": "Ce6US12", "space_group": "R-3", "property": "orbital make-up of the electronic states", "method": {"name": "r²SCAN+rVV10, with Löwdin's projections of the states", "program": "our DFT code", "known_error": "In our tests on 61 crystals, our DFT code and VASP agreed within 0.05 eV on a centre and 1 point on a share nine times in ten, but another choice of orbitals often changes a share by 10 to 60% of itself, and typically moves a centre by 0.1 eV, or by 0.3 for an early metal's d and 0.7 for a metal's p."}, "notes": ["Our DFT code projects the states on free atoms' orbitals, made orthogonal by Löwdin's method, and our own script averages over energy, so counts and shares are approximate.", "A shell's centre is the mean energy of the middle 80% of its filled states, over all its element's atoms, and its marks are the means around their 10% and 90% points. Its count includes its share of the bonds, so a formally empty shell has one too.", "Energies are from the Fermi level, and states are counted down to −12 eV, or −17 for Ce 5d, U 6d and S 3p. A shell may have gaps between its marks, so its centre is a mean and needn't be a level. Weight in a distant band can pull a mark far out, and the centre too.", "In reality the 5f states of U are much changed by spin–orbit coupling and by correlation, which are left out, so their figures are only a rough guide.", "Densities of states are of both spins, and are converged to about 5%, except beside narrow peaks and in dips. Those at the Fermi level are averaged over about 0.1 eV, so beside a steep edge they take in its tail.", "Most metals' empty p shells aren't projected on, so their neighbours' counts and shares take in part of that weight.", "The d shells of Ce and U are wide enough to take in part of the neighbours' states, so their weight in the filled states and at the Fermi level can be too high.", "These states are calculated without spin–orbit coupling, which would split Ce 4f.", "The remaining notes are on the crystal's structure and ground state.", "r²SCAN leaves the 4f electron of trivalent Ce at the Fermi level, which can make an insulator a metal. A partly filled 4f shell has several states in r²SCAN, and a calculation can end in one that is up to 0.1 eV per atom above the lowest.", "A partly filled 5f shell has several states in r²SCAN, and a calculation can end in one that is up to 0.1 eV per atom above the lowest, with another gap and another ranking of the magnetic orders.", "The ground state's moments on uranium are the spins alone, without the orbital moments that spin–orbit coupling brings. The real moments on uranium, and their order, may be quite different, or they may vanish.", "r²SCAN+rVV10 can give a metal moments that are too large, or that the real one lacks, and can choose the wrong order."], "caution": "The crystal's structure or ground state is in some doubt; see the notes after the results.", "structure": {"cell": {"a": 12.23, "c": 11.515}, "sites": [["Ce", "18f", 0.0478, 0.2663, 0.6423], ["U", "3a", 0, 0, 0], ["S", "18f", 0.0337, 0.2195, 0.3966], ["S", "18f", 0.0494, 0.2038, 0.885]], "relaxed_in": "r²SCAN+rVV10", "starting_structure": "a calculated one from the Alexandria database"}, "values": {"filled_shells": {"Ce 5d": {"electrons_per_atom": 1.8, "centre_eV": null, "lower_mark_eV": null, "upper_mark_eV": -2.1}, "Ce 4f": {"electrons_per_atom": 1.1, "centre_eV": -0.5, "lower_mark_eV": -2.5, "upper_mark_eV": 0.0}, "U 6d": {"electrons_per_atom": 2.6, "centre_eV": null, "lower_mark_eV": null, "upper_mark_eV": -2.5}, "U 5f": {"electrons_per_atom": 2.8, "centre_eV": -1.65, "lower_mark_eV": -3.1, "upper_mark_eV": -0.7}, "S 3p": {"electrons_per_atom": 4.5, "centre_eV": -2.87, "lower_mark_eV": -4.1, "upper_mark_eV": -1.7}}, "states_at_the_fermi_level_per_eV_per_atom": 1.05, "mean_states_per_eV_per_atom_in_ranges_from_the_fermi_level": {"−1.5 to 0 eV": 0.35, "−0.3 to 0 eV": 0.88, "0 to 0.3 eV": 0.18, "0 to 1.5 eV": 1.31}, "shares_at_the_fermi_level_percent": {"Ce 4f": 96, "U 5f": 2, "S 3p": 1}, "states_at_the_fermi_level_per_eV_per_atom_of_its_element": {"Ce 5d": 0.016, "Ce 4f": 3.2, "U 6d": 0.059, "U 5f": 0.45, "S 3p": 0.014}}, "ground_state": {"method": "r²SCAN+rVV10", "program": "our DFT code", "energy_above_hull_meV_per_atom": 34, "magnetic_order": "ferromagnetic", "kind_of_order_is_decided_in_this_method": false}, "notes_on_the_results": {"notes": ["Part of Ce 5d lies far down, among the s bands, which pull its lower mark down to −12.3 eV, and can pull its centre too, which comes out at −4.22 eV, so neither is given as a value.", "Part of U 6d lies far down, among the s bands, which pull its lower mark down to −12.8 eV, and can pull its centre too, which comes out at −5.29 eV, so neither is given as a value.", "Within 1.5 eV of the Fermi level the density of states, per eV and atom and averaged over about 0.1 eV, is highest (5.00) at the upper end of that range. Unaveraged, it is under 0.002, as in a gap or a very light band, from about −0.76 to −0.11 eV.", "The remaining notes are on the crystal's structure and ground state.", "The magnetic order is undecided, since the lowest states are too close to rank with confidence.", "The ground state's Fermi level lies less than 0.1 eV below a gap of about 0.4 eV, with 1 hole between them for every 19 atoms. r²SCAN puts the filled 5f levels of uranium too high and the empty ones too low, which can close a gap, and then makes its magnetic order unreliable."]}, "run_times": {"this_property": ["Our DFT code, r²SCAN+rVV10 single point with density of states (19 atoms, 5×5×5 k-mesh, 9×9×9 k-mesh for the density of states, spin-polarised): 22 min on 16 vCPUs (Intel Xeon).", "Our DFT code, r²SCAN+rVV10 single point with density of states (19 atoms, 7×7×7 k-mesh, 9×9×9 k-mesh for the density of states, spin-polarised): 5.8 min on 32 vCPUs (AMD EPYC).", "Our DFT code, r²SCAN+rVV10 single point with density of states, with its SCF unconverged (19 atoms, 7×7×7 k-mesh, 9×9×9 k-mesh for the density of states, spin-polarised): 10 min on 16 vCPUs (Intel Xeon).", "Together these used 12 vCPU-hours."]}}